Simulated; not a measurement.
{"formula": "CdBeS2", "space_group": "I-42d", "property": "point defect", "of": {"defect": "interstitial Be"}, "method": {"name": "r²SCAN supercell at one k-point, searched from several starting structures in PBEsol, corrected for its size, and set against HSE06's band edges", "program": "VASP 6.6.1, with our DFT code for the band edges and the permittivity, and pydefect 0.10.1 for the correction"}, "notes": ["Charges from +2 to 0 were calculated, in a supercell of 48 atoms whose images lie 10.0 Å apart. There, at one mean-value k-point, away from Γ, VASP relaxed seven defect structures with PBEsol, and then, with r²SCAN, the best at each charge that the defect held. A relaxation stops, often at its first step in the second functional, once it is predicted to gain under 4 meV more in the first or 8 meV in the second, and that gain is counted. One that runs out of steps may have up to 50 meV left. The size correction (after Kumagai and Oba) uses a static permittivity of 8.9 to 9.0 by axis.", "The remaining notes are on the crystal's structure and ground state.", "The gap in r²SCAN is typically 20 to 30% too narrow, by our tests."], "caution": "Some of these results are doubtful; see the notes after them.", "values": {"host_band_gap_eV": 3.52, "stable_charges": [2, 0], "further_charges_may_be_stable": true, "transition_levels": [{"charges": "+2/0", "above_valence_band_eV": 2.7, "below_conduction_band_eV": 0.83}], "formation_energy_with_fermi_level_at_valence_band_top_eV": {"+2": -1.3, "+1": 1.42, "0": 4.09}, "formation_energy_with_fermi_level_in_mid_gap_eV": 2.22, "growth_for_these_energies": {"favours_the_defect": "most", "chemical_potentials_from_elements_at_0_K_eV": {"Be": -0.82}, "in_equilibrium_with": ["the phases into which the crystal would decompose, in its place", "elemental Cd", "solid BeS from the Materials Project", "solid CdS from the Materials Project"]}, "opposite_growth": {"chemical_potentials_from_elements_at_0_K_eV": {"Be": -2.44}, "in_equilibrium_with": ["the phases into which the crystal would decompose, in its place", "elemental S", "solid BeS from the Materials Project"], "adds_to_formation_energy_eV": 1.62}, "capture_of_a_carrier": {"charge_before": 0, "captures": "hole", "zero_phonon_line_eV": 2.68, "relaxation_energy_eV": 0.93, "mean_phonon_energy_meV": null, "huang_rhys_factor": null, "classical_barrier_to_nonradiative_capture_eV": null, "emission_peak_if_radiative_eV": 1.75, "emission_width_at_300_K_eV": 0.55}}, "structure": {"cell": {"a": 5.47, "c": 10.183}, "sites": [["Cd", "4a", 0, 0, 0], ["Be", "4b", 0, 0, 0.5], ["S", "8d", 0.3137, 0.25, 0.125]], "relaxed_in": "r²SCAN", "starting_structure": "a calculated one from the Alexandria database"}, "ground_state": {"method": "r²SCAN", "program": "our DFT code", "energy_above_hull_meV_per_atom": 36, "magnetic_order": "none"}, "notes_on_the_results": {"notes": ["Aligned by the mean electrostatic potential, HSE06's valence-band top lies 0.42 eV below r²SCAN's, and its conduction-band bottom 0.13 eV above r²SCAN's, whose gap is 2.98 eV with the supercell's settings. Unless it is said below, a deep level stays put while those edges move, so its depth changes by that edge's shift.", "The level (+2/0) takes more than one electron at once, but there the charge +1 lies 0.02 eV higher, so near that a negative U isn't shown.", "At a charge of +2, it has 3 S at 2.03 Å. At a charge of 0, it has 1 Be at 2.10 Å, 3 S at 2.16 to 2.20 Å and 2 Cd at 2.45 Å.", "These energies put the crystal 36 meV per atom above its competing phases of other formulas, so it is taken as level with them, which narrows the chemical potentials' range or fixes them. From its element at 0 K, whatever else that would form, it costs 0.82 eV less.", "At a charge of 0 the defect can capture a hole from the valence-band top, which frees 2.68 eV. The atoms then rearrange, by 11.6 amu^½ Å in mass-weighted distance, and give 0.93 eV to phonons, so the emission peaks at 1.75 eV. Of that relaxation, 0.15 eV is the correction for the cell's size, mostly for the ions' polarisation beyond it. The motion and its forces are only those within the cell. An atom moves by 1.5 Å or more, so that distance is too long if a like site lies nearer. By the forces that set off that motion, the phonons' mean energy is 31 meV, and so the Huang–Rhys factor is 30. That makes the band 0.40 eV wide at half its height in the cold, and 0.55 eV at 300 K. The two states' parabolas cross 0.82 eV up, which is the classical barrier to capture without light. Any error in HSE06's gap passes into these energies. This capture is at the level (+1/0), 2.68 eV above the valence-band top and 0.85 eV below the conduction-band bottom. That isn't among the levels above, since the state at a charge of +1 misses being stable by 0.02 eV where it comes nearest. In that state, with one unpaired electron and 82% of the atoms' spin on one Be, one Cd and two S, it has 3 S at 2.09 to 2.13 Å, 1 Cd at 2.50 Å and 1 Be at 2.52 Å. One pair of parabolas doesn't describe so long a move, so the phonons' energy, the Huang–Rhys factor and the barrier can't be trusted. In our tests in GaN, this method's emission peaks were 0.15 to 0.9 eV too low.", "No run was made at a negative charge, since the search stops where PBEsol shows no level of the defect's own for more electrons, so such a state isn't ruled out.", "With the Fermi level less than 0.65 eV above the valence-band top its energy is below zero, so it would form until it had pushed the Fermi level back.", "Each charge's spin was chosen at a k-point that splits degenerate levels, and in PBEsol unless another came close there, so a higher one may be the true one. Only its likeliest places were calculated, so a lower one may have been missed. Only the nearest neighbours are listed, so longer bonds may be left out. HSE06 often makes so wide a gap too narrow, by a few tenths of an eV or, in the widest, by over 2 eV, so levels may lie further from one edge or both than is given, and one just inside the true gap may be missed. The edges' error also passes into the formation energies of charged states, and of those with a shallow or localised carrier."], "on_the_method": {"known_error": "This sort of defect wasn't checked systematically, but donors' levels deeper than 0.1 eV were 0.4 eV from measured ones on average, and anion vacancies' 0.6 eV; formation energies were 0.5 eV off for Schottky and Frenkel pairs, nearly all in halides, and a like calculation of neutral oxygen vacancies was 0.8 eV off."}}, "run_times": {"this_property": ["Our DFT code, r²SCAN single point (8 atoms, 75 k-points): 7 s on 4 vCPUs (Intel Xeon).", "Our DFT code, HSE06 single point (8 atoms, 75 k-points): 28 s on 16 vCPUs (Intel Xeon).", "Our DFT code, r²SCAN single point with band energies (8 atoms, 147 k-points, bands at 4 k-points): 8 s on 4 vCPUs (Intel Xeon).", "Our DFT code, r²SCAN DFPT Γ-point phonons, permittivity and Born charges with their ground state (8 atoms, 5×5×5 k-mesh, further k-points of its own for the field's response): 19 s on 16 vCPUs (AMD EPYC).", "pydefect, finite-size charge corrections, 9 runs: 2 to 3 s each on 4 vCPUs (Intel Xeon), summing to 23 s.", "Its runs, timed or not, include those on the perfect crystal, and any on an element, but not those behind its hull of competing phases."]}}